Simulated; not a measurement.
{"formula": "LaPt2SnSi", "space_group": "P4/nmm", "property": "plasma frequency and Fermi velocity", "method": {"name": "r²SCAN", "program": "The DFT code and BoltzTraP2 26.3.1", "known_error": "In our tests on 28 metals, its plasma frequencies missed the measured ones by 13% in the median and were mostly too high, most of all in the magnets Fe and FeSn, at 1.7 and 2.6 times the measured."}, "notes": ["BoltzTraP2 interpolated the bands from 654 irreducible k-points. The sums over the Fermi surface are at 300 K, without spin–orbit coupling. The plasma frequency is Drude's, unscreened. All electrons are taken to have one mean free path λ, which isn't calculated. Correlations that make electrons heavier are left out."], "values": {"plasma_frequency_eV": 4.69, "rms_fermi_velocity_1e5_m_per_s": 5.53, "resistivity_times_mean_free_path_1e-16_ohm_m2": 13.2, "lowest_plasma_frequency_eV": 3.47, "highest_plasma_frequency_eV": 5.19, "resistivity_times_mean_free_path_along_best_axis_1e-16_ohm_m2": 10.8, "resistivity_times_mean_free_path_along_worst_axis_1e-16_ohm_m2": 23.3}, "structure": {"origin_choice": 2, "cell": {"a": 4.379, "c": 10.595}, "sites": [["La", "2c", 0.25, 0.25, 0.2334], ["Pt", "2a", 0.75, 0.25, 0], ["Pt", "2c", 0.25, 0.25, 0.6608], ["Sn", "2b", 0.75, 0.25, 0.5], ["Si", "2c", 0.25, 0.25, 0.8853]], "relaxed_in": "r²SCAN", "starting_structure": "a calculated one from the Open Quantum Materials Database"}, "ground_state": {"method": "r²SCAN", "program": "dft", "energy_above_hull_meV_per_atom": 0, "magnetic_order": "none"}, "notes_on_the_results": {"notes": ["The plasma frequency is 5.19 eV in the ab plane and 3.47 along c, with a root mean square of 4.69. On their own k-mesh, these sums have 0.56 states per eV and atom at the Fermi level.", "The resistivity times λ is 10.8 × 10⁻¹⁶ Ω m² in the ab plane and 23.3 along c, with a harmonic mean of 13.2."]}, "run_times": {"this_property": ["r²SCAN single point with band energies (10 atoms, 256 k-points, bands at 50 k-points): 19 s on 4 vCPUs (AMD EPYC).", "r²SCAN single point with band energies, 6 runs (10 atoms, 256 k-points): from 7 s (bands at 252 k-points) to 21 s (bands at 654 k-points) on 16 vCPUs (AMD EPYC), summing to 85 s.", "BoltzTraP2, band interpolation and Boltzmann transport, 4 runs (10 atoms, 6 bands): from 7 s (50 irreducible k-points) to 10 s (654 irreducible k-points) on 4 vCPUs (AMD EPYC), summing to 31 s.", "Together these used 26 vCPU-minutes."]}}